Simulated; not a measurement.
{"material": "LaLuO₃/PbHf₀.₇₅Sn₀.₂₅O₃ on BaSnO₃(001)", "family": "junctions of perovskite oxides", "design": {"substrate": "BaSnO3", "face": "001", "first": "LaLuO3", "second": "PbHf0.75Sn0.25O3"}, "junction": "LaLuO₃/PbHf₀.₇₅Sn₀.₂₅O₃ on BaSnO₃(001)", "structure": "perovskite", "substrate": "BaSnO₃", "face": "(001)", "method": {"program": "dft", "version": "0.2.0 for most permittivities and relaxations of superlattices", "settings": "PAW at 520 eV. Each layer is relaxed in r²SCAN as a strained bulk crystal. Its band edges are those of a dielectric-dependent hybrid, which is PBE0 with its share of exact exchange set once to the inverse of the layer's electronic permittivity in r²SCAN. r²SCAN adds the shifts from a finer k-mesh and from spin–orbit coupling. The potentials at the atoms of an r²SCAN superlattice line up the two layers, whose middles are held while the interfaces relax, and the barriers are the mean of its two interfaces'."}, "check_against_measurements": {"summary": "The barrier for holes was compared with five measured junctions (Schafranek et al., 2011; Treske et al., 2015; Baniecki et al., 2017; Kim et al., 2019; Hoffmann et al., 2026), which are too few for a verdict. Two of the five are photoemission values that their authors think 0.3 and 0.4 eV too small, and two more junctions were left out since laboratories disagree. Its mean error was 0.58 eV in a value, more than the measured values' mean size of 0.34 eV, and 0.43 eV in a change between two junctions, which beats predicting no change (0.73 eV) only through one of the five. Two barriers calculated as 1.1 eV were measured as 0.16 and 0.30 eV, and one calculated as −0.54 eV as 0.15 eV. HSE06, which hadn't been chosen beforehand, did better on the same five, with 0.37 eV in a value and 0.16 eV in a change. The barrier for electrons did worse than predicting no change, with a mean error of 1.2 eV on six junctions, whose values were derived from valence offsets and gaps, or from tunnelling fits that their authors call underestimates (Kim et al., 2017 and 2019; Cho et al., 2021). Alloys and the gaps are unchecked.", "properties": {"barrier for holes": {"bar": "missed, with too few cases, an error in a change of 0.43 eV, against a bar of 0.35 and 0.73 for predicting no change, and an error in a value of 0.58 eV, against a bar of 0.17", "least_change_taken_as_resolved": "0.75 eV"}}, "failed": {"barrier for electrons": "an error in a change of 0.83 eV, against a bar of 0.13 and 0.27 for predicting no change"}}, "warnings": "An alloy is one small ordered cell, the interfaces are undoped, and the atoms don't vibrate. Whether a layer could be grown, or would relax its strain, separate or take another structure, is untested. Each bulk layer keeps a centre of inversion, so a ferroelectric is calculated unpolarised. The superlattice's free planes can polarise. In five junctions with a titanate, barring their moves in the plane changed the r²SCAN line-up by up to 0.05 eV. Relaxed in the DFT code's r²SCAN, eleven alloys' lattice constants lay from 0.1% below to 0.8% above the interpolated ones, so an alloy's strains can be out by that much. Two B cations in equal amounts are in rock-salt order, whose gap may be far from a random alloy's. The layers share an AO plane at one interface and a BO₂ plane at the other, and the barriers are the mean of the two. Those planes leave no charge even where the cations' valences differ, so any electron gas is left out.", "definitions": "The barrier for electrons is the second layer's conduction edge less the first's, and that for holes is the first's valence edge less the second's. Of the four methods, the last is the result, and the only one that the check against measurements speaks of. The substrate only sets the lattice in the plane. Strain is positive under tension, against a lattice that in an alloy is interpolated linearly between calculated ones.", "barriers_from_the_first_layer_into_the_second_eV": {"r²SCAN": {"electrons": -1.999, "holes": 0.322}, "HSE06": {"electrons": -2.562, "holes": -0.242}, "dielectric-dependent hybrid": {"electrons": -2.685, "holes": -0.47}, "that hybrid with spin–orbit coupling": {"electrons": -3.035, "holes": -0.251}}, "calculated_alignment": "straddling (type I)", "layers": [{"material": "LaLuO₃", "is_an_ordered_model_of_an_alloy": false, "strains_along_the_cell_vectors_in_the_plane_percent": [-1.23, -1.23], "principal_strains_in_the_plane_percent": [-1.23, -1.23], "strain_along_the_growth_percent": 1.19, "mean_bonds_A": {"Lu–O": 2.201}, "warning": "The spin–orbit shift of a valence edge with Lu 4f in it is r²SCAN's, and is too large. In LaLuO₃ the DFT code gives 0.21 eV in r²SCAN, and 0.04 eV in the hybrid itself.", "mean_B_O_B_angles_degrees": {"in the plane": 142.5, "across the plane": 141.6}, "electronic_permittivity_r2scan": 4.37, "share_of_exact_exchange": 0.229, "orbitals_of_the_edges_r2scan": {"valence": {"O 2p": 0.665, "Lu 5p": 0.006, "Lu 4f": 0.29, "La 5p": 0.005, "La 5d": 0.025, "La 4f": 0.008}, "conduction": {"O 2p": 0.018, "Lu 5d": 0.311, "La 5d": 0.125, "La 4f": 0.546}}, "gap_eV": {"r²SCAN": 4.585, "HSE06": 6.299, "dielectric-dependent hybrid": 6.814, "that hybrid with spin–orbit coupling": 6.608}, "structure_before_relaxing_A": {"symbols": ["O", "O", "O", "O", "O", "O", "O", "O", "O", "O", "O", "O", "Lu", "Lu", "Lu", "Lu", "La", "La", "La", "La"], "cell": [[5.842, 0.0, 0.0], [0.0, 5.842, 0.0], [0.0, 0.0, 8.42756]], "positions": [[1.31445, 1.60655, -0.210691], [4.23545, 1.31445, 0.210691], [1.60655, 4.52755, -0.210691], [4.52755, 4.23545, 0.210691], [0.292097, 0.0, 2.10689], [2.628903, 2.921, 2.10689], [1.31445, 1.60655, 4.424471], [4.23545, 1.31445, 4.003089], [1.60655, 4.52755, 4.424471], [4.52755, 4.23545, 4.003089], [-0.292097, 0.0, 6.32067], [3.213097, 2.921, 6.32067], [0.0, 0.0, 0.0], [2.921, 2.921, 0.0], [0.0, 0.0, 4.21378], [2.921, 2.921, 4.21378], [2.921, 0.0, 2.10689], [0.0, 2.921, 2.10689], [2.921, 0.0, 6.32067], [0.0, 2.921, 6.32067]]}, "structure_after_relaxing_A": {"symbols": ["O", "O", "O", "O", "O", "O", "O", "O", "O", "O", "O", "O", "Lu", "Lu", "Lu", "Lu", "La", "La", "La", "La"], "cell": [[5.842, 0.0, 0.0], [0.0, 5.842, 0.0], [0.0, 0.0, 8.464541]], "positions": [[1.153194, 1.770396, 7.916285], [4.074194, 1.150604, 0.548256], [1.767806, 4.691396, 7.916285], [4.688806, 4.071604, 0.548256], [0.687268, 0.267936, 2.116135], [2.233732, 3.188936, 2.116135], [1.153194, 1.770396, 4.780526], [4.074194, 1.150604, 3.684014], [1.767806, 4.691396, 4.780526], [4.688806, 4.071604, 3.684014], [5.154732, -0.267936, 6.348405], [3.608268, 2.653064, 6.348405], [0.0, 0.0, -0.0], [2.921, 2.921, -0.0], [-0.0, 0.0, 4.23227], [2.921, 2.921, 4.23227], [3.003494, -0.259789, 2.116135], [-0.082494, 2.661211, 2.116135], [2.838506, 0.259789, 6.348405], [0.082494, 3.180789, 6.348405]]}}, {"material": "PbHf₀.₇₅Sn₀.₂₅O₃", "is_an_ordered_model_of_an_alloy": true, "strains_along_the_cell_vectors_in_the_plane_percent": [0.72, 0.72], "principal_strains_in_the_plane_percent": [0.72, 0.72], "strain_along_the_growth_percent": -0.79, "mean_bonds_A": {"Hf–O": 2.089, "Sn–O": 2.076}, "mean_B_O_B_angles_degrees": {"in the plane": 161.2, "across the plane": 158.6}, "electronic_permittivity_r2scan": 5.69, "share_of_exact_exchange": 0.176, "orbitals_of_the_edges_r2scan": {"valence": {"O 2p": 0.757, "Pb 6s": 0.23, "Pb 6p": 0.006}, "conduction": {"O 2s": 0.156, "O 2p": 0.061, "Hf 5s": 0.007, "Hf 5d": 0.047, "Pb 6p": 0.721}}, "gap_eV": {"r²SCAN": 2.908, "HSE06": 3.495, "dielectric-dependent hybrid": 3.659, "that hybrid with spin–orbit coupling": 3.322}, "structure_before_relaxing_A": {"symbols": ["O", "O", "O", "O", "O", "O", "O", "O", "O", "O", "O", "O", "Hf", "Hf", "Hf", "Sn", "Pb", "Pb", "Pb", "Pb"], "cell": [[5.842, 0.0, 0.0], [0.0, 5.842, 0.0], [0.0, 0.0, 8.166569]], "positions": [[1.31445, 1.60655, -0.204175], [4.23545, 1.31445, 0.204175], [1.60655, 4.52755, -0.204175], [4.52755, 4.23545, 0.204175], [0.292084, 0.0, 2.041642], [2.628916, 2.921, 2.041642], [1.31445, 1.60655, 4.28746], [4.23545, 1.31445, 3.879109], [1.60655, 4.52755, 4.28746], [4.52755, 4.23545, 3.879109], [-0.292084, 0.0, 6.124927], [3.213084, 2.921, 6.124927], [0.0, 0.0, 0.0], [2.921, 2.921, 0.0], [0.0, 0.0, 4.083284], [2.921, 2.921, 4.083284], [2.921, 0.0, 2.041642], [0.0, 2.921, 2.041642], [2.921, 0.0, 6.124927], [0.0, 2.921, 6.124927]]}, "structure_after_relaxing_A": {"symbols": ["O", "O", "O", "O", "O", "O", "O", "O", "O", "O", "O", "O", "Hf", "Hf", "Hf", "Sn", "Pb", "Pb", "Pb", "Pb"], "cell": [[5.842, 0.0, 0.0], [0.0, 5.842, 0.0], [0.001952, -0.001851, 8.137505]], "positions": [[1.337902, 1.58382, 7.839129], [4.256196, 1.336934, 0.300909], [1.587756, 4.503215, 7.836596], [4.50605, 4.25633, 0.298376], [0.381145, 0.014649, 2.037776], [2.535162, 2.936614, 2.046462], [1.382272, 1.547785, 4.384033], [4.290549, 1.380001, 3.7554], [1.553404, 4.460148, 4.382105], [4.46168, 4.292365, 3.753472], [5.462807, -0.0165, 6.09973], [3.30879, 2.903535, 6.091043], [-0.0, 0.0, -0.0], [2.921, 2.921, -0.0], [0.000976, -0.000925, 4.068753], [2.921976, 2.920075, 4.068753], [2.989801, -0.026346, 2.044691], [-0.076851, 2.893617, 2.04181], [2.854151, 0.024495, 6.092814], [0.078803, 2.946533, 6.095695]]}}], "superlattice": {"thicknesses_A": {"LaLuO₃": 23.3, "PbHf₀.₇₅Sn₀.₂₅O₃": 26.4}, "atoms_held": [1, 3, 6, 8, 11, 14, 17, 20, 23, 26, 29, 31, 34, 36, 39, 42, 45, 48, 51, 53, 56, 59, 63, 66, 70, 73, 76, 79, 82, 85, 89, 92, 95, 98, 102, 105, 108, 111, 115, 118], "structure_before_relaxing_A": {"symbols": ["O", "O", "O", "O", "O", "O", "O", "O", "O", "O", "O", "O", "O", "O", "O", "O", "O", "O", "O", "O", "O", "O", "O", "O", "O", "O", "O", "O", "O", "O", "O", "O", "O", "Lu", "Lu", "Lu", "Lu", "Lu", "Lu", "Lu", "Lu", "Lu", "Lu", "Lu", "La", "La", "La", "La", "La", "La", "La", "La", "La", "La", "La", "O", "O", "O", "O", "O", "O", "O", "O", "O", "O", "O", "O", "O", "O", "O", "O", "O", "O", "O", "O", "O", "O", "O", "O", "O", "O", "O", "O", "O", "O", "O", "O", "O", "O", "O", "O", "O", "O", "O", "Hf", "Hf", "Hf", "Hf", "Hf", "Hf", "Hf", "Hf", "Hf", "Hf", "Sn", "Sn", "Sn", "Pb", "Pb", "Pb", "Pb", "Pb", "Pb", "Pb", "Pb", "Pb", "Pb", "Pb", "Pb", "Pb"], "cell": [[5.842, 0.0, 0.0], [0.0, 5.842, 0.0], [0.006344, -0.006016, 49.724379]], "positions": [[1.159538, 1.76438, 49.176123], [1.153194, 1.770396, 7.916285], [1.153194, 1.770396, 16.380826], [4.074194, 1.150604, 9.012797], [4.074194, 1.150604, 17.477338], [1.77415, 4.68538, 49.176123], [1.767806, 4.691396, 7.916285], [1.767806, 4.691396, 16.380826], [4.688806, 4.071604, 9.012797], [4.688806, 4.071604, 17.477338], [0.687268, 0.267936, 2.116135], [0.687268, 0.267936, 10.580676], [0.687268, 0.267936, 19.045217], [2.233732, 3.188936, 2.116135], [2.233732, 3.188936, 10.580676], [2.233732, 3.188936, 19.045217], [1.153194, 1.770396, 4.780526], [1.153194, 1.770396, 13.245067], [1.153194, 1.770396, 21.709608], [4.074194, 1.150604, 3.684014], [4.074194, 1.150604, 12.148555], [4.074194, 1.150604, 20.613096], [1.767806, 4.691396, 4.780526], [1.767806, 4.691396, 13.245067], [1.767806, 4.691396, 21.709608], [4.688806, 4.071604, 3.684014], [4.688806, 4.071604, 12.148555], [4.688806, 4.071604, 20.613096], [5.154732, 5.574064, 6.348405], [5.154732, 5.574064, 14.812946], [3.608268, 2.653064, 6.348405], [3.608268, 2.653064, 14.812946], [3.608268, 2.653064, 23.277487], [-0.0, -0.0, 0.0], [5.842, -0.0, 8.464541], [5.842, -0.0, 16.929082], [2.921, 2.921, 8.464541], [2.921, 2.921, 16.929082], [5.842, -0.0, 4.23227], [5.842, -0.0, 12.696811], [5.842, -0.0, 21.161352], [2.921, 2.921, 4.23227], [2.921, 2.921, 12.696811], [2.921, 2.921, 21.161352], [3.003494, 5.582211, 2.116135], [3.003494, 5.582211, 10.580676], [3.003494, 5.582211, 19.045217], [5.759506, 2.661211, 2.116135], [5.759506, 2.661211, 10.580676], [5.759506, 2.661211, 19.045217], [2.838506, 0.259789, 6.348405], [2.838506, 0.259789, 14.812946], [0.082494, 3.180789, 6.348405], [0.082494, 3.180789, 14.812946], [0.082494, 3.180789, 23.277487], [1.336438, 1.585208, 25.013488], [1.33839, 1.583357, 33.150993], [1.340342, 1.581506, 41.288498], [4.256684, 1.336471, 25.612773], [4.258636, 1.33462, 33.750278], [4.260588, 1.332769, 41.887783], [4.256196, 1.336934, 0.300909], [1.586292, 4.504603, 25.010955], [1.588244, 4.502752, 33.14846], [1.590196, 4.500901, 41.285965], [4.506538, 4.255867, 25.61024], [4.50849, 4.254016, 33.747745], [4.510442, 4.252165, 41.88525], [4.50605, 4.25633, 0.298376], [0.381633, 0.014186, 27.34964], [0.383585, 0.012335, 35.487145], [0.385537, 0.010484, 43.62465], [2.53565, 2.936151, 27.358326], [2.537602, 2.9343, 35.495831], [2.539554, 2.932449, 43.633336], [1.38276, 1.547322, 29.695897], [1.384712, 1.545471, 37.833402], [1.386664, 1.54362, 45.970907], [4.291037, 1.379538, 29.067264], [4.292989, 1.377687, 37.204769], [4.294941, 1.375836, 45.342274], [1.553892, 4.459685, 29.693969], [1.555844, 4.457834, 37.831474], [1.557796, 4.455983, 45.968979], [4.462168, 4.291902, 29.065336], [4.46412, 4.290051, 37.202841], [4.466072, 4.2882, 45.340346], [5.461343, 5.826888, 23.274089], [5.463295, 5.825037, 31.411594], [5.465247, 5.823186, 39.549099], [5.467199, 5.821335, 47.686604], [3.309278, 2.903072, 31.402907], [3.31123, 2.901221, 39.540412], [3.313182, 2.89937, 47.677917], [5.842488, -0.000463, 25.311864], [5.84444, -0.002314, 33.449369], [5.846392, -0.004165, 41.586874], [2.921488, 2.920537, 25.311864], [2.92344, 2.918686, 33.449369], [2.925392, 2.916835, 41.586874], [2.921, 2.921, -0.0], [5.843464, -0.001388, 29.380617], [5.845416, -0.003239, 37.518122], [5.847368, -0.00509, 45.655627], [2.922464, 2.919612, 29.380617], [2.924416, 2.917761, 37.518122], [2.926368, 2.91591, 45.655627], [2.990289, 5.815191, 27.356555], [2.992241, 5.81334, 35.49406], [2.994193, 5.811489, 43.631565], [5.765637, 2.893154, 27.353674], [5.767589, 2.891303, 35.491179], [5.769541, 2.889452, 43.628684], [2.852687, 0.025883, 23.267173], [2.854639, 0.024032, 31.404678], [2.856591, 0.022181, 39.542183], [2.858543, 0.02033, 47.679688], [0.079291, 2.94607, 31.407559], [0.081243, 2.944219, 39.545064], [0.083195, 2.942368, 47.682569]]}, "structure_after_relaxing_A": {"symbols": ["O", "O", "O", "O", "O", "O", "O", "O", "O", "O", "O", "O", "O", "O", "O", "O", "O", "O", "O", "O", "O", "O", "O", "O", "O", "O", "O", "O", "O", "O", "O", "O", "O", "Lu", "Lu", "Lu", "Lu", "Lu", "Lu", "Lu", "Lu", "Lu", "Lu", "Lu", "La", "La", "La", "La", "La", "La", "La", "La", "La", "La", "La", "O", "O", "O", "O", "O", "O", "O", "O", "O", "O", "O", "O", "O", "O", "O", "O", "O", "O", "O", "O", "O", "O", "O", "O", "O", "O", "O", "O", "O", "O", "O", "O", "O", "O", "O", "O", "O", "O", "O", "Hf", "Hf", "Hf", "Hf", "Hf", "Hf", "Hf", "Hf", "Hf", "Hf", "Sn", "Sn", "Sn", "Pb", "Pb", "Pb", "Pb", "Pb", "Pb", "Pb", "Pb", "Pb", "Pb", "Pb", "Pb", "Pb"], "cell": [[5.842, 0.0, 0.0], [0.0, 5.842, 0.0], [0.006344, -0.006016, 49.724379]], "positions": [[1.155228, 1.867596, 49.589639], [1.153194, 1.770396, 7.916285], [1.154278, 1.76518, 16.366461], [4.074194, 1.150604, 9.012797], [4.064389, 1.1451, 17.466466], [1.89626, 4.735471, 49.594472], [1.767806, 4.691396, 7.916285], [1.760901, 4.687324, 16.3776], [4.688806, 4.071604, 9.012797], [4.674471, 4.081068, 17.498327], [0.636109, 0.242239, 2.174187], [0.687268, 0.267936, 10.580676], [0.679458, 0.266593, 19.029573], [2.307596, 3.130069, 2.112348], [2.233732, 3.188936, 10.580676], [2.233468, 3.180465, 19.032954], [1.150538, 1.778458, 4.779674], [1.153194, 1.770396, 13.245067], [0.975462, 1.912094, 21.551231], [4.070366, 1.149281, 3.705347], [4.074194, 1.150604, 12.148555], [4.058069, 1.156592, 20.576746], [1.781647, 4.701254, 4.759339], [1.767806, 4.691396, 13.245067], [1.740743, 4.683102, 21.600361], [4.702533, 4.057668, 3.71871], [4.688806, 4.071604, 12.148555], [4.658478, 4.076463, 20.686768], [5.147964, 5.569888, 6.365572], [5.154732, 5.574064, 14.812946], [3.610551, 2.649058, 6.357353], [3.608268, 2.653064, 14.812946], [3.476666, 2.926835, 23.301993], [0.019525, -0.05547, 0.06849], [5.842, 0.0, 8.464541], [5.834382, 0.004401, 16.924496], [2.921, 2.921, 8.464541], [2.91896, 2.914538, 16.925122], [5.824211, -0.002381, 4.261518], [5.842, 0.0, 12.696811], [5.841762, 0.021152, 21.120473], [2.938307, 2.920833, 4.256731], [2.921, 2.921, 12.696811], [2.87561, 2.870043, 21.141024], [2.965236, 5.597906, 2.128878], [3.003494, 5.582211, 10.580676], [2.991405, 5.560089, 19.032261], [5.76907, 2.649956, 2.128941], [5.759506, 2.661211, 10.580676], [5.750525, 2.6722, 19.077192], [2.8349, 0.259627, 6.353244], [2.838506, 0.259789, 14.812946], [0.081719, 3.178646, 6.352882], [0.082494, 3.180789, 14.812946], [0.028277, 3.187735, 23.211042], [1.254592, 1.675326, 24.923716], [1.33839, 1.583357, 33.150993], [1.475482, 1.474289, 41.27395], [4.222835, 1.315153, 25.598436], [4.258636, 1.33462, 33.750278], [4.462947, 1.56157, 41.855168], [4.118964, 1.317699, 0.581268], [1.554505, 4.489208, 24.928862], [1.588244, 4.502752, 33.14846], [1.458246, 4.397437, 41.281053], [4.548161, 4.219471, 25.580663], [4.50849, 4.254016, 33.747745], [4.306144, 4.484647, 41.853608], [4.542411, 4.139573, 0.609611], [0.335622, -0.136738, 27.333805], [0.383585, 0.012335, 35.487145], [0.341285, 0.166028, 43.625708], [2.592629, 2.807196, 27.353986], [2.537602, 2.9343, 35.495831], [2.602594, 3.078202, 43.636664], [1.448118, 1.485073, 29.672114], [1.384712, 1.545471, 37.833402], [1.41813, 1.560185, 45.929925], [4.2934, 1.370131, 29.111659], [4.292989, 1.377687, 37.204769], [4.419933, 1.536404, 45.358862], [1.504399, 4.404503, 29.69141], [1.555844, 4.457834, 37.831474], [1.549533, 4.473972, 45.914746], [4.459965, 4.295225, 29.091858], [4.46412, 4.290051, 37.202841], [4.347271, 4.438166, 45.418153], [5.381085, 5.644098, 23.29754], [5.474021, 5.728666, 31.407652], [5.465247, 5.823186, 39.549099], [5.513908, 6.077952, 47.668927], [3.307955, 2.844104, 31.40496], [3.31123, 2.901221, 39.540412], [3.235665, 3.05202, 47.732028], [5.837137, 0.08662, 25.284154], [5.84444, -0.002314, 33.449369], [5.839597, -0.012318, 41.572699], [2.930252, 2.957059, 25.285493], [2.92344, 2.918686, 33.449369], [2.930649, 2.91055, 41.575931], [2.888906, 2.904329, 0.075865], [5.858235, 0.048023, 29.383733], [5.845416, -0.003239, 37.518122], [5.851527, -0.045626, 45.658034], [2.926614, 2.949352, 29.384665], [2.924416, 2.917761, 37.518122], [2.930749, 2.904234, 45.668955], [3.016078, 6.049723, 27.388641], [2.992241, 5.81334, 35.49406], [2.974821, 5.598876, 43.636348], [5.776348, 3.168, 27.356667], [5.767589, 2.891303, 35.491179], [5.770568, 2.663307, 43.640655], [2.86899, 0.026124, 23.20278], [2.863584, 0.14131, 31.410106], [2.856591, 0.022181, 39.542183], [2.895088, -0.218222, 47.654367], [0.068452, 3.104738, 31.410372], [0.081243, 2.944219, 39.545064], [0.056966, 2.63537, 47.6477]]}}, "run_times": ["r²SCAN relaxation of a strained layer in the DFT code, 4 runs (20 atoms): 64 to 112 s each on 16 vCPUs (AMD EPYC, Intel Xeon).", "r²SCAN bands and permittivity of a strained layer in the DFT code, 2 runs (20 atoms): 155 to 355 s each on 16 vCPUs (AMD EPYC, Intel Xeon).", "r²SCAN, HSE06, dielectric-dependent hybrid and spin–orbit levels of a strained layer in the DFT code, 2 runs (20 atoms): 193 to 380 s each on 16 vCPUs (AMD EPYC, Intel Xeon).", "r²SCAN relaxation of the superlattice (120 atoms): 1,108 s on 16 vCPUs (Intel Xeon)."]}